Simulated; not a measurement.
{"material": "amorphous Nb₂Zr₂O₉ on monolayer WSe₂", "family": "amorphous insulators on monolayer channels", "design": {"channel": "WSe2", "host": "Zr", "guest": "Nb", "share": 0.5, "nitrogen": 0}, "what": "one periodic stack of amorphous Nb₂Zr₂O₉ and monolayer WSe₂, with two interfaces", "formula": "Nb18W12Zr18H8O85Se24", "method": "A stack is periodic, with one perfect trigonal prismatic sheet of 12 formula units between the two faces of a film of the insulator. The film was melted and quenched alone by the learned potential PET-MAD, with every mass set to 25 u, and four hydrogens on each face, which extra anions balance (two H₂O in an oxide). Restraints kept it within 21 Å, the anions apart, and each hydrogen on an anion near its face. That potential, with D3's dispersion, laid the sheet on the film and set the stack's height. Then r²SCAN+rVV10 relaxed its atoms for up to about eight steps at Γ, and r²SCAN at one other k-point lined up the sheet and the film's middle by the potentials at their atoms. The insulator's edges are medians over 6 cells of the glass alone, which PET-MAD quenched and r²SCAN relaxed. They are from PBE0 with 1/ε∞ of exact exchange, in one snapshot of PET-MAD's zero-point and 300 K vibrations. The sheet is cut from the 2H crystal, as r²SCAN+rVV10 relaxes that. Its edges are the free sheet's in HSE06, each moved as spin–orbit coupling moves r²SCAN's. The code is our DFT code, but for the crystal, the spin–orbit shifts and the glass's ε∞, which are VASP's.", "check_against_measurements": {"summary": "This method failed its check, against 20 barriers for holes by photoemission on MoS₂ and WS₂ of one or more layers. A change of insulator was 1.31 eV off (root mean square), where 0.5 was allowed and predicting no change gives 1.28. The values were 1.0 eV off, and the worst, one each of TiO₂ and ZnO, 2.5 eV. Three changes of channel on silica were 0.95 eV off, against 0.57. Six conduction edges by internal photoemission were from 0.4 eV too low to 1.4 eV too high. These figures are from before hydrogen was tethered to the anions in the melt. The channel's gap, which the barrier for electrons subtracts, is unchecked, as are the density, the permittivity and the bonds.", "properties": {}}, "caveats": ["The barriers rest on the dipoles of the film's faces, which the potential and the assumed amount of hydrogen set, and the standard errors leave that out. The potential feels no long-range field, and nothing keeps a film unpolarised. So a stack's barriers are for the film's middle, between faces whose own can differ by 2 eV. An insulator that is grown on a sheet may meet it quite differently, and its screening of the sheet's gap isn't included.", "A stack has a gap if r²SCAN gives it over 0.3 eV at its one k-point. The others are averaged in, and the mean is unsound if they are the majority.", "By our own rule, a cell is partly crystallised if its cations' strongest Bragg peak is over half a perfect crystal's. Glassy ones have 0.15 to 0.4 of it, and some lie between.", "The hybrid's gaps of these glasses can miss those of real films by about 2 eV either way. Silica's is 9.9 eV against a measured 8.9 (Afanas'ev and Stesmans, 2000).", "The quick quench leaves defects in some films, such as molecules of water, or silicon with under four anions."], "this_stack": {"electron_barrier_ev": 0.147, "hole_barrier_ev": 3.433, "r2scan_gap_at_one_k_point_ev": 1.251}, "mean_of_all_stacks": {"electron_barrier_ev": 0.132, "hole_barrier_ev": 3.449, "percent_with_a_gap": 100.0}, "partly_crystallised": false, "strongest_bragg_peak_of_the_cations": 0.231, "closest_pair_across_without_hydrogen": {"atoms": "Se–O", "angstrom": 2.81}, "hydrogens_on_no_anion": 0, "oxygens_with_two_or_more_hydrogens": 1, "quench_ps": 14.1, "structure_from_learned_potential": {"lattice_angstrom": [[11.424, 0.0, 0.0], [-5.712, 9.894, 0.0], [0.0, 0.0, 24.387]], "sites_fractional": [["W", 0.1714, 0.6737, 0.056], ["Se", 0.8379, 0.34, 0.9883], ["Se", 0.8396, 0.343, 0.1253], ["W", 0.3385, 0.0078, 0.0563], ["Se", 0.0048, 0.6736, 0.9875], ["Se", 0.0044, 0.6738, 0.1237], ["W", 0.1721, 0.174, 0.0561], ["Se", 0.8387, 0.8411, 0.9887], ["Se", 0.8393, 0.8405, 0.124], ["W", 0.3365, 0.5057, 0.0566], ["Se", 0.0039, 0.1733, 0.9881], ["Se", 0.0055, 0.1739, 0.1241], ["W", 0.505, 0.8422, 0.0568], ["Se", 0.1713, 0.5067, 0.9879], ["Se", 0.1711, 0.5083, 0.1247], ["W", 0.5051, 0.3411, 0.0566], ["Se", 0.172, 0.0073, 0.9879], ["Se", 0.1714, 0.0068, 0.1242], ["W", 0.6722, 0.6737, 0.0564], ["Se", 0.3386, 0.3407, 0.9881], ["Se", 0.3378, 0.3401, 0.1247], ["W", 0.8379, 0.0075, 0.0567], ["Se", 0.5039, 0.6734, 0.9893], ["Se", 0.5046, 0.674, 0.1243], ["W", 0.6717, 0.1763, 0.0578], ["Se", 0.3388, 0.8409, 0.9882], ["Se", 0.3376, 0.8407, 0.1242], ["W", 0.8373, 0.5068, 0.056], ["Se", 0.506, 0.1748, 0.9885], ["Se", 0.5033, 0.174, 0.1254], ["W", 0.0055, 0.8405, 0.0561], ["Se", 0.6712, 0.5075, 0.9878], ["Se", 0.6721, 0.5081, 0.1247], ["W", 0.0048, 0.3411, 0.0565], ["Se", 0.6715, 0.011, 0.9903], ["Se", 0.6717, 0.0077, 0.1254], ["Nb", 0.1253, 0.3515, 0.8133], ["Zr", 0.6261, 0.074, 0.6909], ["Nb", 0.1205, 0.307, 0.5915], ["O", 0.3037, 0.4618, 0.5489], ["Zr", 0.9457, 0.5269, 0.8193], ["Nb", 0.7209, 0.7918, 0.4747], ["O", 0.5047, 0.1945, 0.3506], ["O", 0.3395, 0.6304, 0.4736], ["O", 0.7989, 0.403, 0.63], ["O", 0.1797, 0.8891, 0.6212], ["O", 0.7546, 0.7155, 0.3389], ["O", 0.7844, 0.6171, 0.6698], ["O", 0.3168, 0.0747, 0.4205], ["O", 0.7614, 0.4107, 0.8538], ["O", 0.522, 0.6533, 0.6264], ["O", 0.5846, 0.1153, 0.4359], ["O", 0.8227, 0.1924, 0.695], ["O", 0.2691, 0.4079, 0.6503], ["O", 0.5652, 0.1836, 0.6408], ["Zr", 0.8506, 0.8844, 0.2917], ["O", 0.5904, 0.4589, 0.6013], ["O", 0.106, 0.2451, 0.7492], ["O", 0.0291, 0.6183, 0.6481], ["Zr", 0.11, 0.0238, 0.4322], ["Zr", 0.7278, 0.6945, 0.5992], ["O", 0.9544, 0.9633, 0.7411], ["O", 0.0914, 0.1658, 0.6511], ["O", 0.4404, 0.4663, 0.4395], ["Zr", 0.7974, 0.753, 0.7313], ["O", 0.1072, 0.9976, 0.52], ["O", 0.3988, 0.407, 0.7282], ["O", 0.2662, 0.5221, 0.8127], ["O", 0.3431, 0.9046, 0.8462], ["O", 0.7045, 0.828, 0.2396], ["Nb", 0.4414, 0.2886, 0.4045], ["O", 0.8963, 0.8789, 0.443], ["Nb", 0.2625, 0.4015, 0.4724], ["O", 0.7108, 0.9582, 0.7359], ["Zr", 0.2938, 0.721, 0.8015], ["Zr", 0.4204, 0.6712, 0.5529], ["O", 0.2442, 0.1186, 0.7484], ["Nb", 0.0751, 0.5512, 0.4506], ["Zr", 0.6785, 0.9228, 0.8178], ["Nb", 0.2611, 0.251, 0.6931], ["O", 0.9493, 0.3981, 0.5005], ["Zr", 0.8763, 0.0557, 0.676], ["O", 0.9884, 0.873, 0.2459], ["O", 0.7954, 0.8731, 0.5487], ["O", 0.91, 0.0454, 0.8359], ["O", 0.7191, 0.3621, 0.7392], ["O", 0.5096, 0.0742, 0.7569], ["Nb", 0.4179, 0.0156, 0.372], ["O", 0.3841, 0.8901, 0.4441], ["O", 0.2597, 0.2404, 0.4391], ["Nb", 0.8503, 0.0963, 0.4032], ["O", 0.7607, 0.9975, 0.4676], ["O", 0.3283, 0.6612, 0.7165], ["O", 0.6816, 0.9854, 0.6303], ["Zr", 0.0994, 0.8163, 0.2879], ["O", 0.5352, 0.8919, 0.533], ["O", 0.0559, 0.4213, 0.599], ["O", 0.9702, 0.6627, 0.3305], ["O", 0.9097, 0.5304, 0.4265], ["O", 0.8081, 0.8459, 0.6558], ["O", 0.1222, 0.6508, 0.8477], ["O", 0.4148, 0.9396, 0.653], ["Zr", 0.6325, 0.2562, 0.8089], ["O", 0.4412, 0.1833, 0.8324], ["O", 0.9743, 0.1081, 0.2592], ["O", 0.5904, 0.6607, 0.7288], ["O", 0.1181, 0.2525, 0.5187], ["O", 0.6915, 0.1663, 0.5276], ["O", 0.2524, 0.8379, 0.7462], ["O", 0.4725, 0.168, 0.5461], ["O", 0.4926, 0.4097, 0.3453], ["O", 0.1978, 0.663, 0.3928], ["Zr", 0.9512, 0.5113, 0.5703], ["O", 0.5985, 0.6596, 0.5296], ["Zr", 0.7559, 0.0347, 0.5545], ["O", 0.7937, 0.0014, 0.3393], ["O", 0.1588, 0.2287, 0.8511], ["O", 0.5927, 0.3446, 0.4459], ["Zr", 0.9068, 0.7158, 0.396], ["O", 0.9234, 0.7089, 0.5621], ["Nb", 0.3887, 0.7309, 0.3984], ["O", 0.3008, 0.6909, 0.6049], ["Zr", 0.2296, 0.7509, 0.6656], ["O", 0.7469, 0.7764, 0.8118], ["O", 0.8433, 0.255, 0.4016], ["O", 0.5785, 0.7625, 0.4253], ["Nb", 0.3616, 0.0423, 0.6102], ["O", 0.1356, 0.4217, 0.4319], ["O", 0.1406, 0.9646, 0.8288], ["O", 0.3318, 0.1808, 0.6408], ["Nb", 0.4283, 0.5765, 0.693], ["O", 0.033, 0.9121, 0.3578], ["O", 0.9995, 0.5001, 0.7437], ["Nb", 0.4902, 0.0157, 0.4996], ["O", 0.7181, 0.6362, 0.4381], ["Zr", 0.7543, 0.3126, 0.4606], ["O", 0.4108, 0.6193, 0.3495], ["O", 0.6978, 0.888, 0.8987], ["O", 0.3108, 0.9335, 0.5389], ["O", 0.9753, 0.3555, 0.8379], ["O", 0.2827, 0.9461, 0.3208], ["O", 0.7105, 0.1314, 0.8323], ["Nb", 0.6277, 0.3295, 0.5856], ["O", 0.0768, 0.8137, 0.454], ["Nb", 0.0986, 0.8375, 0.5328], ["O", 0.9224, 0.154, 0.5939], ["O", 0.1082, 0.6518, 0.5183], ["O", 0.4769, 0.8871, 0.3529], ["O", 0.0243, 0.1369, 0.4063], ["Nb", 0.8645, 0.5104, 0.6999], ["O", 0.4865, 0.7957, 0.8185], ["Nb", 0.0808, 0.0691, 0.7973], ["Nb", 0.3317, 0.0129, 0.7969], ["O", 0.8827, 0.638, 0.7639], ["O", 0.7597, 0.4311, 0.5306], ["Zr", 0.5675, 0.5958, 0.3756], ["O", 0.1687, 0.7382, 0.2317], ["H", 0.9297, 0.1591, 0.2666], ["H", 0.2242, 0.6982, 0.2368], ["H", 0.0015, 0.1232, 0.2209], ["H", 0.6228, 0.7688, 0.2206], ["H", 0.7899, 0.7814, 0.8462], ["H", 0.8046, 0.1942, 0.8423], ["H", 0.6137, 0.8128, 0.9111], ["H", 0.9259, 0.0769, 0.8734]]}, "structure_after_r2scan": {"lattice_angstrom": [[11.424, 0.0, 0.0], [-5.712, 9.894, 0.0], [0.0, 0.0, 24.387]], "sites_fractional": [["W", 0.1782, 0.6998, 0.0548], ["Se", 0.8442, 0.3664, 0.9867], ["Se", 0.8456, 0.3683, 0.124], ["W", 0.3448, 0.0331, 0.0549], ["Se", 0.0114, 0.6999, 0.9862], ["Se", 0.0112, 0.6998, 0.1233], ["W", 0.1791, 0.1992, 0.0546], ["Se", 0.847, 0.8667, 0.9869], ["Se", 0.8458, 0.8667, 0.1235], ["W", 0.3413, 0.5298, 0.0553], ["Se", 0.0106, 0.1993, 0.9866], ["Se", 0.0119, 0.1997, 0.1224], ["W", 0.5115, 0.8689, 0.0553], ["Se", 0.177, 0.5325, 0.9861], ["Se", 0.177, 0.5332, 0.1238], ["W", 0.5113, 0.3673, 0.055], ["Se", 0.1787, 0.0328, 0.986], ["Se", 0.1785, 0.033, 0.1237], ["W", 0.6798, 0.7, 0.0551], ["Se", 0.3444, 0.3658, 0.986], ["Se", 0.344, 0.3652, 0.1237], ["W", 0.8432, 0.0319, 0.0549], ["Se", 0.5089, 0.6978, 0.9885], ["Se", 0.5101, 0.699, 0.1224], ["W", 0.6785, 0.2013, 0.0562], ["Se", 0.345, 0.8668, 0.9862], ["Se", 0.3444, 0.8668, 0.1235], ["W", 0.8443, 0.5333, 0.0549], ["Se", 0.5124, 0.2005, 0.9868], ["Se", 0.5105, 0.2004, 0.1238], ["W", 0.0124, 0.8669, 0.0552], ["Se", 0.678, 0.5335, 0.9862], ["Se", 0.6783, 0.5335, 0.1238], ["W", 0.011, 0.3675, 0.055], ["Se", 0.6781, 0.037, 0.9875], ["Se", 0.6782, 0.0334, 0.1244], ["Nb", 0.1231, 0.3425, 0.8147], ["Zr", 0.6257, 0.069, 0.6916], ["Nb", 0.1212, 0.2989, 0.592], ["O", 0.3019, 0.4542, 0.5489], ["Zr", 0.9457, 0.5233, 0.8207], ["Nb", 0.7206, 0.7869, 0.4749], ["O", 0.5102, 0.1916, 0.351], ["O", 0.3302, 0.6248, 0.475], ["O", 0.798, 0.3974, 0.6308], ["O", 0.1787, 0.88, 0.6209], ["O", 0.7537, 0.7111, 0.3401], ["O", 0.7838, 0.6118, 0.6709], ["O", 0.3215, 0.0689, 0.4202], ["O", 0.7593, 0.4063, 0.8534], ["O", 0.52, 0.6457, 0.6268], ["O", 0.5853, 0.1107, 0.4366], ["O", 0.8234, 0.1878, 0.695], ["O", 0.2701, 0.3993, 0.6503], ["O", 0.5631, 0.1769, 0.6408], ["Zr", 0.8246, 0.8672, 0.2858], ["O", 0.592, 0.453, 0.6007], ["O", 0.1061, 0.2382, 0.75], ["O", 0.0283, 0.6115, 0.6479], ["Zr", 0.1145, 0.0164, 0.434], ["Zr", 0.7282, 0.6885, 0.5998], ["O", 0.9538, 0.9591, 0.7412], ["O", 0.0911, 0.1595, 0.6519], ["O", 0.4411, 0.4613, 0.4408], ["Zr", 0.7944, 0.7463, 0.7326], ["O", 0.1044, 0.9889, 0.5218], ["O", 0.3987, 0.3978, 0.7282], ["O", 0.2647, 0.5121, 0.8128], ["O", 0.3422, 0.8963, 0.8468], ["O", 0.6665, 0.7949, 0.2413], ["Nb", 0.4456, 0.2834, 0.4061], ["O", 0.8947, 0.8811, 0.4399], ["Nb", 0.2614, 0.3922, 0.473], ["O", 0.7095, 0.9526, 0.7357], ["Zr", 0.2935, 0.7122, 0.8024], ["Zr", 0.4204, 0.6656, 0.5529], ["O", 0.2419, 0.109, 0.7493], ["Nb", 0.0811, 0.548, 0.4528], ["Zr", 0.6772, 0.9223, 0.8184], ["Nb", 0.2592, 0.2417, 0.6951], ["O", 0.9561, 0.3919, 0.5013], ["Zr", 0.8755, 0.0496, 0.6771], ["O", 0.9735, 0.8608, 0.249], ["O", 0.7956, 0.8667, 0.5485], ["O", 0.9089, 0.0486, 0.8349], ["O", 0.7207, 0.3561, 0.7392], ["O", 0.508, 0.0676, 0.7572], ["Nb", 0.4199, 0.0112, 0.3702], ["O", 0.3842, 0.8832, 0.4437], ["O", 0.2674, 0.2324, 0.4445], ["Nb", 0.8586, 0.0828, 0.4042], ["O", 0.7586, 0.9909, 0.4687], ["O", 0.3256, 0.652, 0.7171], ["O", 0.6803, 0.98, 0.6309], ["Zr", 0.0948, 0.8126, 0.2891], ["O", 0.5332, 0.8856, 0.5332], ["O", 0.0554, 0.4117, 0.6013], ["O", 0.9645, 0.6544, 0.3306], ["O", 0.9148, 0.5238, 0.4277], ["O", 0.8039, 0.8386, 0.6567], ["O", 0.1231, 0.6435, 0.8489], ["O", 0.4127, 0.9323, 0.6535], ["Zr", 0.6299, 0.2525, 0.8095], ["O", 0.4373, 0.1751, 0.8322], ["O", 0.9424, 0.087, 0.253], ["O", 0.5867, 0.6506, 0.7291], ["O", 0.1159, 0.2437, 0.5186], ["O", 0.6923, 0.1605, 0.5282], ["O", 0.2527, 0.8304, 0.7467], ["O", 0.4729, 0.1618, 0.5463], ["O", 0.4921, 0.4036, 0.3467], ["O", 0.1956, 0.6569, 0.3928], ["Zr", 0.9514, 0.5009, 0.5718], ["O", 0.5964, 0.6544, 0.53], ["Zr", 0.7549, 0.0279, 0.5552], ["O", 0.792, 0.9894, 0.3406], ["O", 0.1591, 0.2192, 0.8516], ["O", 0.5988, 0.3416, 0.446], ["Zr", 0.9107, 0.7119, 0.3964], ["O", 0.9169, 0.7023, 0.5643], ["Nb", 0.3866, 0.724, 0.3985], ["O", 0.3015, 0.682, 0.6065], ["Zr", 0.2293, 0.7429, 0.6667], ["O", 0.7512, 0.7789, 0.8118], ["O", 0.8469, 0.2388, 0.4048], ["O", 0.5744, 0.7549, 0.4271], ["Nb", 0.362, 0.0362, 0.6103], ["O", 0.1375, 0.4152, 0.4318], ["O", 0.1367, 0.9541, 0.8289], ["O", 0.3277, 0.1698, 0.641], ["Nb", 0.4254, 0.568, 0.6926], ["O", 0.0504, 0.9029, 0.3618], ["O", 0.0038, 0.5033, 0.7445], ["Nb", 0.489, 0.0093, 0.4989], ["O", 0.7206, 0.6334, 0.4396], ["Zr", 0.7596, 0.3054, 0.4604], ["O", 0.4082, 0.6095, 0.3512], ["O", 0.6953, 0.8905, 0.8982], ["O", 0.3088, 0.9286, 0.5384], ["O", 0.9736, 0.3503, 0.8371], ["O", 0.2877, 0.944, 0.3189], ["O", 0.7106, 0.13, 0.8314], ["Nb", 0.6288, 0.3231, 0.5856], ["O", 0.0717, 0.8035, 0.4572], ["Nb", 0.0943, 0.8286, 0.5364], ["O", 0.9228, 0.1464, 0.5938], ["O", 0.1055, 0.6467, 0.5217], ["O", 0.4757, 0.8785, 0.3528], ["O", 0.0362, 0.1321, 0.4038], ["Nb", 0.8646, 0.506, 0.7009], ["O", 0.4863, 0.7893, 0.8176], ["Nb", 0.0774, 0.0603, 0.7993], ["Nb", 0.3297, 0.004, 0.7977], ["O", 0.8795, 0.6318, 0.7649], ["O", 0.763, 0.4222, 0.5308], ["Zr", 0.5672, 0.5899, 0.3763], ["O", 0.1636, 0.7317, 0.2364], ["H", 0.9092, 0.1476, 0.2615], ["H", 0.223, 0.6974, 0.2292], ["H", 0.988, 0.1137, 0.2178], ["H", 0.5973, 0.745, 0.2146], ["H", 0.7534, 0.7445, 0.8475], ["H", 0.8042, 0.1919, 0.8429], ["H", 0.6115, 0.8184, 0.9127], ["H", 0.9211, 0.0707, 0.8736]]}, "definitions": "The barrier for holes is the channel's valence edge less the insulator's, and that for electrons is the insulator's conduction edge less the channel's. By our own rule, the glass's valence edge passes over one filled level for every 20 anions, which in oxides usually puts it 0.2 to 0.7 eV under the highest, and with nitrogen can put it further. Its conduction edge passes over up to as many empty levels that are spread over fewer than ten atoms.", "run_times": ["r²SCAN and HSE06 on the channel in our DFT code, 2 runs (3 to 12 atoms): 24 to 45 s each on 16 vCPUs (AMD EPYC, Intel Xeon).", "melt, quench and vibrations of the glass with PET-MAD, 6 runs (104 atoms): 1,375 to 3,407 s each on 4 vCPUs (AMD EPYC).", "r²SCAN relaxation of the glass in our DFT code, 6 runs (104 atoms): 131 to 710 s each on 16 vCPUs (AMD EPYC, Intel Xeon).", "levels of the glass in our DFT code, once with HSE06 and twice with dielectric-dependent PBE0, 6 runs (104 atoms): 234 to 483 s each on 16 vCPUs (AMD EPYC, Intel Xeon).", "melt and quench of the film with PET-MAD, 16 runs (129 atoms): 1,500 to 3,827 s each on 4 vCPUs (AMD EPYC, Intel Xeon).", "relaxation of the sheet on the film with PET-MAD and D3, 16 runs (165 atoms): 243 to 749 s each on 4 vCPUs (AMD EPYC, Intel Xeon).", "r²SCAN+rVV10 relaxation of the stack in our DFT code, 16 runs (165 atoms): 70 to 288 s each on 16 vCPUs (AMD EPYC, Intel Xeon)."]}